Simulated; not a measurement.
{"formula": "Fe5Co3", "space_group": "Pmmm", "property": "magnetocrystalline anisotropy and orbital moments", "method": {"name": "r²SCAN with spin–orbit coupling, in the projected form, by second variation, summed by tetrahedra", "program": "dft", "known_error": "On 20 ferromagnetic metals in our tests, given their measured structures and orders, it had the measured easy direction for 16 and the anisotropy constant within a factor of two for 10, but another order can reverse its sign. r²SCAN has no unique form for spins that can tilt. On 60 random magnets with small cells, in the DFT code but with smearing, older PAW data and coarser k-meshes, the spin–orbit part in its multicollinear form, which we trust less, differed from the projected form's by a median of 21%, and had the other sign for 6. In the projected form, second variation came within 10% of self-consistent runs for 56 of the 58 of those that had both."}, "notes": ["The anisotropy field is 2K/M, the magnetic hardness is √(K/μ₀M²), and the bound on the energy product is for a coercivity as large as that field.", "The anisotropy is for 0 K, and includes the dipolar energy. We haven't tested the orbital moments against measurements.", "An element's sites are numbered as they come in the structure.", "The remaining notes are on the crystal's structure and ground state.", "r²SCAN can give a metal moments that are too large, or that the real one lacks, and can choose the wrong order."], "values": {"anisotropy_constant_MJ_per_m3": 0.036, "anisotropy_energy_meV_per_magnetic_atom": 0.0026, "easy_axis": "a", "hard_axis": "c", "direction_is_clear_of_the_k_point_error": true, "anisotropy_field_T": 0.037, "magnetic_hardness_parameter": 0.09, "bound_on_the_energy_product_kJ_per_m3": 71, "spin_magnetisation_T": 2.44, "orbital_moments_μB": {"spins along a": {"Fe1": 0.05, "Fe2": 0.052, "Fe3": 0.05, "Fe4": 0.05, "Co1": 0.066, "Co2": 0.068}, "spins along b": {"Fe1": 0.048, "Fe2": 0.052, "Fe3": 0.052, "Fe4": 0.051, "Co1": 0.066, "Co2": 0.066}}}, "structure": {"cell": {"a": 2.83, "b": 4.016, "c": 8.039}, "sites": [["Fe", "1a", 0, 0, 0], ["Fe", "1c", 0, 0, 0.5], ["Fe", "1f", 0.5, 0.5, 0], ["Fe", "2r", 0, 0.5, 0.2511], ["Co", "1h", 0.5, 0.5, 0.5], ["Co", "2s", 0.5, 0, 0.2514]], "relaxed_in": "r²SCAN", "starting_structure": "a calculated one from the Alexandria database"}, "ground_state": {"method": "r²SCAN", "program": "dft", "energy_above_hull_meV_per_atom": 0, "magnetic_order": "ferromagnetic"}, "notes_on_the_results": {"notes": ["Spin–orbit coupling is added to the collinear state by second variation. In r²SCAN the spin moments within atomic spheres are Fe1 2.90, Fe2 3.04, Fe3 2.65, Fe4 2.97, Co1 1.91, Co2 1.91 μB. The magnetic atoms are taken to be those of Fe1, Fe2, Fe3, Fe4, Co1 and Co2.", "The easiest direction is a. Spins along b cost 0.0026 meV per magnetic atom more, and along c, the hardest, 0.0220. The barrier between the first two is K = 0.0361 MJ/m³, to within about 0.0121 from the k-points and how they are summed.", "In meV per magnetic atom, the energy along b less that along a is made of +0.0033 from spin–orbit coupling in second variation with smearing, −0.0011 from removing the smearing and +0.0003 from the dipolar fields between the atoms (without a sample's shape). Half the change in each element's spin–orbit energy is Fe −0.0040, Co +0.0071. That splits what two elements cause together equally between them, and would add up to the first part if second order were exact.", "Orbital moments are means over a site's atoms, projected on orthogonalised (Löwdin) atomic orbitals, in second variation, and positive where parallel to the atom's spin.", "The dipolar part is summed over the spin density of the run without spin–orbit coupling. It leaves out each atom's field on itself, taking an atom to be all the points that lie nearest to it.", "In its projected form, r²SCAN sees the spin density only along the direction that is being tested, so a tilt of the spins away from that direction has no exchange field.", "The finest k-mesh has 4,680 points. The directions' energies are summed on it by tetrahedra, which have no smearing but converge more slowly with the k-mesh. The density, the spin and orbital moments and the elements' shares have a Gaussian smearing of 0.1 eV. The PAW data and the cutoff, of 561 eV, are the defaults of the DFT code."]}, "run_times": {"this_property": ["r²SCAN single point (8 atoms, 585 k-points, spin-polarised): 75 s on 4 vCPUs (Intel Xeon).", "NumPy and SciPy, dipolar sum over the spin density: 14 s on 4 vCPUs (Intel Xeon).", "r²SCAN single point with force-theorem magnetic anisotropy, continued from the converged state (8 atoms, 585 k-points, 4,680-point k-mesh for the non-self-consistent bands, spin-polarised): 11 min on 4 vCPUs (Intel Xeon).", "Together these used 50 vCPU-minutes."]}}